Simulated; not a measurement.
{"formula": "CsPuGeSe3", "space_group": "P2_1/m", "property": "electric field gradients and quadrupole couplings", "method": {"name": "r²SCAN+rVV10", "program": "dft", "known_error": "In our tests on 74 crystals, none a known magnet or with a U, 83 quadrupole couplings lay typically 10% from the measured ones, but small ones can be far off, and in four salts with nearly degenerate d orbitals Fe's Mössbauer splittings were mostly 1.6 to 3 times too large."}, "notes": ["The gradients are for atoms at rest. Vzz is the tensor's principal value of largest size. A coupling is the size of eQVzz/h, for the isotope's tabulated quadrupole moment Q (Stone, IAEA, INDC(NDS)-0833, 2021). A site's number counts its element's sites in the structure's order.", "Spin–orbit coupling is left out, which can move the gradients at and beside Pu. In our tests it moved some heavy elements' by next to nothing, and Bi's in Bi₂Se₃ by over half.", "The gradients are those of the magnetic state, whose order, uneven filling of the orbitals or slight distortion can give a site a gradient or an asymmetry that the structure's symmetry forbids. Where it makes a site's atoms differ, the largest is given. An NQR line leaves out the hyperfine field of that order, which would split it.", "The remaining notes are on the crystal's structure and ground state.", "A partly filled 5f shell has several states in r²SCAN, and a calculation can end in one that is up to 0.1 eV per atom above the lowest, with another gap and another ranking of the magnetic orders.", "r²SCAN puts the filled 5f levels of plutonium too high and the empty ones too low, so the real gap may be much wider than r²SCAN's.", "The ground state's two gaps alone don't show whether spin–orbit coupling has inverted the bands.", "With spin–orbit coupling a gap in r²SCAN+rVV10 is usually too narrow, unless the bands are inverted, so it needn't be nearer the real one than the gap without.", "r²SCAN+rVV10 can choose the wrong magnetic order, or give one to a crystal that really has none."], "caution": "The crystal's structure or ground state is in some doubt; see the notes after the results.", "values": {"sites": {"Cs": {"Vzz_1e21_V_per_m2": -6.73, "asymmetry": 0.7, "Vzz_axis": "at 40° to its shortest bond (to Se)", "isotope": "133Cs", "quadrupole_coupling_size_MHz": 0.558, "highest_NQR_line_MHz": 0.113}, "Pu": {"Vzz_1e21_V_per_m2": null}, "Ge": {"Vzz_1e21_V_per_m2": -8.55, "asymmetry": 0.3, "isotope": "73Ge", "quadrupole_coupling_size_MHz": 40.5, "highest_NQR_line_MHz": 6.71}, "Se1": {"Vzz_1e21_V_per_m2": 24.3, "asymmetry": 0.1}, "Se2": {"Vzz_1e21_V_per_m2": 2.44, "asymmetry": 0.76}, "Se3": {"Vzz_1e21_V_per_m2": -22.2, "asymmetry": 0.78}}}, "structure": {"cell": {"a": 9.092, "b": 4.085, "c": 11.572, "beta": 110.61}, "sites": [["Cs", "2e", 0.2402, 0.25, 0.2842], ["Pu", "2e", 0.64, 0.25, 0.1583], ["Ge", "2e", 0.1245, 0.25, 0.5578], ["Se", "2e", 0.1117, 0.25, 0.7648], ["Se", "2e", 0.5992, 0.25, 0.8988], ["Se", "2e", 0.682, 0.25, 0.4236]], "relaxed_in": "r²SCAN+rVV10", "starting_structure": "a calculated one from the Alexandria database"}, "ground_state": {"method": "r²SCAN+rVV10", "program": "dft", "energy_above_hull_meV_per_atom": 48, "magnetic_order": "ferromagnetic", "kind_of_order_is_decided_in_this_method": false}, "notes_on_the_results": {"notes": ["In 10²¹ V/m², Vzz comes out as +12.5 (asymmetry 0.03) at Pu. That isn't given as a value, since the f shell may be partly filled, and this calculation can't be relied on for which of its orbitals are filled.", "The remaining notes are on the crystal's structure and ground state.", "The ground state's moments on plutonium are the spins alone, without the orbital moments that spin–orbit coupling brings. The real moments on plutonium, and their order, may be quite different, or they may vanish.", "The magnetic order is undecided, since the lowest states are too close to rank with confidence.", "The gap depends on the order: in r²SCAN+rVV10 and on the same k-points, another state, with opposed spins and no net moment, has a gap that is 0.07 eV wider."]}, "run_times": {"this_property": ["r²SCAN+rVV10 single point with electric field gradients (24 atoms, 60 k-points, spin-polarised): 4.2 min on 16 vCPUs (AMD EPYC)."]}}